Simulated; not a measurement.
{"step": "MoO2* → MoO* + O*", "covered_by": "C*, 8 in the cell, or 7.1 a nm²", "face": "Mo(110)", "about": "Part of a network of reactions for the thermal atomic layer deposition of Mo on itself. The slab was cut from the crystal at rev-vdW-DF2's lattice (a = 3.149 Å), and is 6.7 Å thick, with its lowest 50% of atoms held. In rev-vdW-DF2's tests of this slab with Cl, CO and an adatom, a finer k-mesh than the energies' moved an energy of adsorption by up to 0.03 eV (1.5%), a wider cell (where the site was the same) by 0.02 eV (0.8%), and more held layers by 0.02 eV (0.9%), where the percentages are of those energies' mean size. ", "method": "Plane-wave PAW DFT in our DFT code. rev-vdW-DF2 made the structures and vibrations, from starts that learned potentials proposed, and r²SCAN+rVV10, optB88-vdW and RPBE are single points on those structures. optB88-vdW is close kin to rev-vdW-DF2, so their agreement shows little. RPBE has no dispersion, so it binds large fragments too weakly, to the slab and to each other. A star marks what is adsorbed. Energies are electronic, with no zero-point energy unless they say so. PET-MAD ran with D3 dispersion. The slab is Mo64, with its lowest 32 atoms held, in a cell of 1.12 nm² by 22.5 Å, with a dipole correction. Its k-mesh is 2×2 shifted for structures and 3×3 for energies, which are extrapolated from a Gaussian smearing of 0.2 eV. Each energy had a search for lower electronic states. rev-vdW-DF2's also tested for a magnet, and the other methods have spin only where it found one. In a bond or a structure the slab's atoms are marked (s) and the layer's (l), and z is from the slab's highest atom under the layer alone. Atoms count as bonded within 1.22 times the sum of their covalent radii plus 0.1 Å, and hollows of different stacking aren't told apart. Wavenumbers are with the slab held still, so by the reduced mass the stretch of a bond to one of its atoms is too low, by up to about half where that atom is much the lighter. The layer is held still too, so the stretch of a heavy atom's bond to one of its light atoms can be several times too low. The layer's copies are spectators, and whatever the equation names is added to them. Every structure has that same count, which stay whole on the slab but are arranged anew, and its energy is taken against the layer alone, as its own search arranged it, which needn't be the lowest way. What is added can squeeze the spectators into the rest of a small cell, which can cost more than on a wide face at this coverage. Only a metal atom that is added, bare or in a complex, may bond to spectators, and not if one of its ligands is their like. Any other bond to one counts as another species, and so as another step. Whether such a layer would form, or last at a process's temperature, isn't tested here. Each reactant and product is at its lowest found, in a cell of its own with the whole layer.", "the_layer_alone_in_rev-vdW-DF2": {"copies_by_their_bonds": {"C to 4 Mo": 4, "C to 5 Mo": 3, "C to 3 Mo": 1}, "it_rebuilds_the_face": "It moves atoms of the slab by up to about 1.6 Å."}, "search": "The learned potential PET-MAD began 18 scans and 40 guesses with the bonds half made, tried tops in 64 further arrangements of the spectators, and refined the lowest. DFT tried 2 of its lowest paths, and a lower one may exist. Moves between sites, of the spectators too, are taken to be faster than the step.", "known_errors": ["Against 15 barriers of small molecules on Ru, Rh, Ir and NiAl, derived from measurements (three are those of functionals that match molecular beams, one of them RPBE), the mean absolute error was 0.41 eV (46% of the mean size) in rev-vdW-DF2, 0.50 (55%) in r²SCAN+rVV10, 0.35 (39%) in optB88-vdW and 0.16 (18%) in RPBE. On average rev-vdW-DF2 put the 7 from the gas 0.56 eV (77%) too low, the 5 splittings on the surface 0.29 eV (31%) too low and the 3 recombinations 0.28 eV (22%) too high. In rev-vdW-DF2, 29 differences between them of over 0.2 eV (0.87 on average) were 58% off, and 86% had the right sign. So rev-vdW-DF2 missed our pass mark (0.2 eV and 25%, with differences under 50% off and 85% right in sign). RPBE met it. Trends between faces are barely tested. No measured case had a halogen, a precursor or a large ligand, or was on Mo or a silicide.", "In all 26 whole reactions that were checked against tabulated enthalpies (of metal halides, carbonyls and RuO₄), all four methods put the way from the gaseous precursor to the film too far uphill, by a mean 1.6 to 1.9 eV a molecule (47% to 57% of the mean size). Their spread doesn't show this error, and how it's shared among the steps is unknown.", "That check is of clean faces. Among spectators only two values were checked, water's binding among O on Ru and CO's barrier to burning among O on Rh (with 0.44 of a layer, against the measured 0.5), and the mean absolute error was 0.18 eV (20% of the mean size) in rev-vdW-DF2, 0.33 (37%) in r²SCAN+rVV10, 0.18 (21%) in optB88-vdW and 0.27 (30%) in RPBE. These are too few for a pass.", "A lower arrangement may exist. A fragment that is no step's reactant has seldom had such a start.", "Of 161 random states and tops on covered faces, a search twice as long from another seed found one lower by over 0.1 eV for 29 (18%), by 1.12 eV at most, and only a higher one for 25. It found one for 1 of the 2 that had none.", "In 14 random cases with no spin in the narrower cells, VASP's r²SCAN+rVV10 gave the saddles' heights over their two ends within 0.008 eV of this program's on average (1.0% of their mean size), and 0.04 eV at worst."], "outcome": "The top is a saddle that was converged on DFT's forces, with a negative curvature along its mode. DFT relaxations from its two sides gave the structures before and after it. Those could stop at 0.05 eV/Å, so either may be a shelf and no true minimum.", "top_above_the_reactants_eV": {"covered": {"rev-vdW-DF2": 1.33, "r²SCAN+rVV10": 1.45, "optB88-vdW": 1.33, "RPBE": 1.26, "range": "0.19 eV, 14% of their mean size (0.12 eV without RPBE)"}}, "top_above_the_products_eV": {"covered": {"rev-vdW-DF2": 2.25, "r²SCAN+rVV10": 2.26, "optB88-vdW": 2.1, "RPBE": 1.81, "range": "0.45 eV, 21% of their mean size (0.16 eV without RPBE)"}, "clean": {"r²SCAN+rVV10": 0.18, "optB88-vdW": 0.16, "RPBE": 0.14}}, "reaction_energy_eV": {"covered": {"rev-vdW-DF2": -0.92, "r²SCAN+rVV10": -0.81, "optB88-vdW": -0.77, "RPBE": -0.55, "range": "0.37 eV, 49% of their mean size (0.15 eV without RPBE)", "signs": "agree"}}, "rise_of_the_top_from_the_clean_face_eV": {"r²SCAN+rVV10": 0.16, "optB88-vdW": -0.05, "RPBE": -0.3, "signs": "differ"}, "rates": {"about": "By transition-state theory, at kT/h over the highest in free energy of the top and the two sides, with no tunnelling, diffusion or count of equivalent paths. Where two fragments meet, a constant is per site, and is to be multiplied by both coverages. The adsorbate's atoms vibrate harmonically on a rigid slab, with imaginary modes and those under 50 cm⁻¹ raised to that, which understates the entropy of what is loosely bound. They leave out the layer's own vibrations and the entropy of its arrangements.", "°C": [200, 300, 400], "forward": {"rev-vdW-DF2_zero_point_change_to_the_top_eV": -0.02, "rev-vdW-DF2_prefactor_over_the_top_at_300_°C_per_s": "1.0e+13", "log10_rate_constant_per_s": {"rev-vdW-DF2": [-1.0, 1.5, 3.2], "r²SCAN+rVV10": [-2.2, 0.5, 2.4], "optB88-vdW": [-1.0, 1.5, 3.2], "RPBE": [-0.2, 2.1, 3.8], "range": [2.0, 1.6, 1.4], "range_without_RPBE": [1.2, 1.0, 0.8]}}, "backward": {"rev-vdW-DF2_zero_point_change_to_the_top_eV": -0.03, "rev-vdW-DF2_prefactor_over_the_top_at_300_°C_per_s": "2.2e+13", "log10_rate_constant_per_s": {"rev-vdW-DF2": [-10.4, -6.2, -3.2], "r²SCAN+rVV10": [-10.4, -6.2, -3.3], "optB88-vdW": [-8.7, -4.8, -2.1], "RPBE": [-5.6, -2.3, 0.1], "range": [4.8, 3.9, 3.4], "range_without_RPBE": [1.7, 1.4, 1.2]}}}, "in_rev-vdW-DF2": {"apart": {"MoO2*": "Mo to 5 Mo; O to 1 Mo (×2); Mo to a spectator's C", "MoO*": "Mo to 4 Mo; O to 2 Mo; Mo to a spectator's C (×2)", "O*": "O to 3 Mo"}, "along_the_path": {"before": {"eV_against_the_top_on_the_structures_mesh": -1.33, "parting_Mo1–O3_Å": 1.92, "bonded": "Mo to 5 Mo; O to 1 Mo (×2); Mo to a spectator's C"}, "top": {"eV_against_the_top_on_the_structures_mesh": 0.0, "parting_Mo1–O3_Å": 4.0, "bonded": "Mo to 5 Mo; O to 1 Mo (×2); Mo to a spectator's C"}, "after": {"eV_against_the_top_on_the_structures_mesh": -0.51, "parting_Mo1–O3_Å": 4.35, "bonded": "Mo to 5 Mo; O to 1 Mo; O to 2 Mo; Mo to a spectator's C"}}, "at_the_top": {"bonds_to_the_slab_Å": {"Mo1–Mo(s)": [2.47, 2.69, 2.82, 2.86, 3.03], "O2–Mo(s)": [1.87], "O3–Mo(s)": [1.74]}, "own_bonds_Å": {"Mo1–O2": 1.97}, "bader_charge_e": -1.07, "bader_charges_e": {"Mo1": 0.76, "O2": -0.97, "O3": -0.86}, "work_function_eV": {"the_layer_alone": 5.01, "with_it": 5.28}, "wavenumbers_cm-1": "124i 137 160 162 218 237 400 603 791", "to_the_nearest_spectators_Å": ["Mo1–C(l) 2.02", "O3–C(l) 3.02", "O2–C(l) 3.37"], "structure_Å": "Mo1 0.00 0.00 0.78; O2 1.56 -0.82 1.65; O3 0.64 3.94 1.07; Mo(s) -0.21 -1.88 -1.12; Mo(s) -1.79 0.68 -1.29; Mo(s) 0.18 2.86 -0.22; Mo(s) 2.38 -1.41 0.08; Mo(s) 1.14 0.54 -1.34; C(l) -1.69 -0.87 0.10; C(l) -0.33 4.14 -1.78; C(l) 4.45 -0.79 -0.08"}}, "notes": ["On the clean face, the Mo–O distance is already 2.85 Å in the minimum before the saddle, which is past what counts as a bond. "], "doubts": ["Some of these results are doubtful; see the notes after them."], "notes_on_the_results": {"doubts": ["MoO2*, with the layer, moves an atom of the slab by about 1.71 Å, so it doesn't simply lie on the face as that was cut.", "MoO*, with the layer, moves an atom of the slab by about 1.66 Å, so it doesn't simply lie on the face as that was cut.", "O*, with the layer, moves an atom of the slab by about 1.77 Å, so it doesn't simply lie on the face as that was cut.", "The top, with the layer, moves an atom of the slab by about 1.67 Å, so it doesn't simply lie on the face as that was cut."]}, "run_times": ["a search for a fragment's layers with the learned potential PET-MAD (82 atoms): 2,179 s on 16 vCPUs (AMD EPYC).", "anneals by molecular dynamics, and relaxations with a learned potential, and not DFT (72 atoms): 104 s on one shared H100.", "relaxations with a learned potential, and not DFT (72 atoms): 1 s on one shared H100.", "rev-vdW-DF2 relaxation of a slab in our DFT code, 5 runs (72 atoms): 50 to 142 s each on 16 vCPUs (AMD EPYC).", "rev-vdW-DF2 single point on a slab in our DFT code, with a search for lower electronic states, 3 runs (72 to 75 atoms): 27 to 404 s each on 16 vCPUs (AMD EPYC).", "a search for a fragment's poses with the learned potential PET-MAD (67 atoms): 104 s on 16 vCPUs (AMD EPYC).", "a search for a step's saddles with the learned potential PET-MAD, 2 runs (67 to 75 atoms): 536 to 1,099 s each on 16 vCPUs (AMD EPYC).", "a search for a fragment's poses among spectators with the learned potential PET-MAD (75 atoms): 370 s on 16 vCPUs (Intel Xeon).", "rev-vdW-DF2 search for a saddle and its ends in our DFT code, with the learned potential PET-MAD choosing the steps (75 atoms): 3,277 s on 16 vCPUs (Intel Xeon).", "r²SCAN+rVV10 single point on a slab in our DFT code, with a search for lower electronic states, 2 runs (72 to 75 atoms): 113 to 208 s each on 16 vCPUs (AMD EPYC).", "optB88-vdW single point on a slab in our DFT code, with a search for lower electronic states, 2 runs (72 to 75 atoms): 35 to 84 s each on 16 vCPUs (AMD EPYC).", "RPBE single point on a slab in our DFT code, with a search for lower electronic states, 2 runs (72 to 75 atoms): 35 to 124 s each on 16 vCPUs (AMD EPYC, Intel Xeon).", "rev-vdW-DF2 force constants of an adsorbate by finite differences in our DFT code (75 atoms): 231 s on 16 vCPUs (AMD EPYC)."]}